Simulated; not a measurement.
{"formula": "MgSiO3", "space_group": "C2/c", "property": "point defect", "of": {"defect": "Al on Mg's site", "site": ["Mg", "4e", 0, 0.0958, 0.25]}, "method": {"name": "HSE06 supercell at one k-point, with the atoms held where r²SCAN left them after a search in PBEsol, and corrected for its size", "program": "VASP 6.6.1, with our DFT code for the band gap and the permittivities, and pydefect 0.10.1 for the correction", "known_error": "Twenty donors' levels were 0.13 eV from measured ones on average, but the eight deeper than 0.1 eV were 0.3 off and the worst 1.2."}, "notes": ["Charges from +1 to −1 were calculated, in a supercell of 80 atoms whose images lie 9.6 Å apart. There, at one mean-value k-point, away from Γ, VASP relaxed twelve defect structures with PBEsol, and then, with r²SCAN, the best at each charge that the defect held. A relaxation stops, often at its first step in the second functional, once it is predicted to gain under 4 meV more in the first or 8 meV in the second, and that gain is counted. One that runs out of steps may have up to 50 meV left. The size correction (after Kumagai and Oba) uses a static permittivity of 6.1 to 8.3 by axis. Of two sites it is on the one that is lowest at a charge of +1, by 0.59 eV in PBEsol. Its other charges were started only there, and on another site its levels may differ.", "Only the nearest neighbours are listed, so longer bonds may be left out.", "The remaining notes are on the crystal's structure and ground state.", "A real form can lie above another if it is made at high pressure or temperature. DFT can also misrank two forms, as r²SCAN puts rutile above anatase, and hcp Co above bcc.", "The gap in r²SCAN is typically 20 to 30% too narrow, by our tests."], "caution": "Some of these results are doubtful; see the notes after them.", "structure": {"cell": {"a": 9.39, "b": 8.818, "c": 4.993, "beta": 102.45}, "sites": [["Mg", "4e", 0, 0.0958, 0.25], ["Mg", "4e", 0, 0.7286, 0.25], ["Si", "8f", 0.2017, 0.4095, 0.2853], ["O", "8f", 0.1211, 0.2656, 0.1322], ["O", "8f", 0.1218, 0.0916, 0.6408], ["O", "8f", 0.1469, 0.4419, 0.5785]], "relaxed_in": "r²SCAN", "starting_structure": "a calculated one from the Materials Project"}, "values": {"host_band_gap_eV": 6.64, "stable_charges": null, "transition_levels": [{"charges": "+1/-1", "above_valence_band_eV": null, "below_conduction_band_eV": null}]}, "ground_state": {"method": "r²SCAN", "program": "our DFT code", "energy_above_hull_meV_per_atom": 9, "magnetic_order": "none"}, "notes_on_the_results": {"notes": ["VASP then ran HSE06 on two of the defect's structures and on the perfect cell, with the atoms held. Those are the states that were stable in r²SCAN or might become so, and the hybrid hasn't tested any other charge. The valence-band top is the perfect cell's highest level, moved by r²SCAN's step from its k-point to the true top, and the gap of 6.6 eV is HSE06's by our DFT code.", "As the Fermi level rises through the gap, the defect's charge seems to go from +1 to −1. (+1/−1) isn't settled: at a charge of 0, the search for a trapped electron found only one that has at most a quarter of its orbital on any one atom, and whose depth this method can't give. Whatever that state's energy, the charges +1 and −1 cross 5.70 eV above the valence-band top and 0.94 eV below the conduction-band bottom, so the donor level is at least that deep. The charge of −1 may not be stable at all, since the state at a charge of 0 may lie lower.", "Counting from the valence-band top, the study from r²SCAN's energies, in the same gap, has (+1/−1) unsettled at 5.71 eV. Not all of that study's levels are settled.", "At a charge of +1, it has 6 O at 1.91 to 2.02 Å, where Mg had 6 O at 2.04 to 2.15 Å. At a charge of −1, it has 6 O at 1.88 to 2.11 Å, where Mg had 6 O at 2.04 to 2.15 Å, and one Si atom has moved 0.9 Å towards the defect's site.", "At a charge of −1 the extra electrons spread widely from each of the search's usual starting structures that settled in PBEsol, whose conduction band lies too low. So four distorted starting structures were relaxed again at a k-point where that band lies 0.73 eV higher. The lowest structure that kept those electrons localised was relaxed in r²SCAN at the usual k-point, and kept them there too.", "HSE06 often makes so wide a gap too narrow, by a few tenths of an eV or, in the widest, by over 2 eV, so levels may lie further from one edge or both than is given, and one just inside the true gap may be missed.", "The remaining notes are on the crystal's structure and ground state.", "The crystal lies 9 meV per atom above another structure of this formula, a measured one (COD 1548551) in space group P2_1/c."]}, "run_times": {"this_property": ["Our DFT code, r²SCAN single point (20 atoms, 48 k-points): 9 s on 4 vCPUs (AMD EPYC).", "Our DFT code, HSE06 single point with band energies (20 atoms, 36 k-points, bands at 1 k-point): 38 s on 16 vCPUs (AMD EPYC).", "Our DFT code, r²SCAN single point with band energies (20 atoms, 90 k-points, bands at 4 k-points): 12 s on 4 vCPUs (AMD EPYC).", "Our DFT code, r²SCAN DFPT Γ-point phonons, permittivity and Born charges with their ground state (20 atoms, 48 k-points, further k-points of its own for the field's response): 43 s on 16 vCPUs (AMD EPYC).", "pydefect, finite-size charge corrections, 20 runs: 2 to 4 s each on 4 vCPUs (AMD EPYC), summing to 63 s.", "Its runs, timed or not, include those on the perfect crystal, and the semilocal search for the defect's structures."]}}